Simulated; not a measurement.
{"formula": "MnFe(PO4)2", "space_group": "Pmc2_1", "property": "piezoelectric response", "method": {"name": "r²SCAN+U (U = 1.7 eV on Mn and 2.5 eV on Fe), from the Berry phases and stresses of strained cells, the Born charges and the vibrations at Γ, at 0 K, with those charges from Berry phases, and with the electronic permittivity in HSE06, in its magnetic order", "program": "dft", "known_error": "In our tests of r²SCAN on three crystals like wurtzite, d₃₃ was 2 to 20% from the measured one, and a soft crystal's coefficients, or those whose electrons' and atoms' parts largely cancel, can be much further off; none of those tests was on a magnet."}, "notes": ["Perturbation theory here doesn't take r²SCAN with spin, so the electronic permittivity, on which k² and g rest in part, is HSE06's. In our tests HSE06's electronic permittivity was 5% below the measured one in MnO, and 7 to 25% below PBEsol+U's in four oxides.", "The coefficients are the independent ones of one domain, in Voigt's notation, with x along a and y in the plane of a and b. e is for a held strain, and d for a free crystal. Both change sign in the inverted crystal.", "The remaining notes are on the crystal's structure and ground state.", "In our tests on oxides, the gap in r²SCAN with a U missed measured ones by 0.5 eV on average, and was about as often too wide as too narrow.", "r²SCAN+U can choose the wrong magnetic order, or give one to a crystal that really has none."], "caution": "Some of these results are doubtful; see the notes after them.", "values": {"largest_longitudinal_e_C_per_m2": 0.34, "largest_longitudinal_d_pC_per_N": 3.0, "largest_shear_d_pC_per_N": 5.7, "size_of_hydrostatic_d_pC_per_N": 2.4, "largest_longitudinal_g_mV_m_per_N": 39.5, "largest_thickness_coupling_k2_percent": 1.2, "largest_shear_thickness_coupling_k2_percent": 2.2, "largest_clamped_film_e31f_C_per_m2": 0.29, "largest_harvesting_figure_GPa": 0.83, "e_C_per_m2": {"e15": -0.25, "e24": 0.29, "e31": 0.06, "e32": 0.24, "e33": 0.12}, "d_pC_per_N": {"d15": -5.2, "d24": 5.7, "d31": 0.3, "d32": 1.8, "d33": 0.4}, "elastic_constants_GPa": {"C11": 172, "C12": 9.1, "C13": -2.8, "C22": 123, "C23": 37.4, "C33": 149, "C44": 50.9, "C55": 48.5, "C66": 22.3}}, "structure": {"cell": {"a": 5.86, "b": 4.799, "c": 9.739}, "sites": [["Mn", "2a", 0, 0.1716, 0], ["Fe", "2b", 0.5, 0.3088, 0.4406], ["P", "2a", 0, 0.3513, 0.3136], ["P", "2b", 0.5, 0.1411, 0.1249], ["O", "2a", 0, 0.0355, 0.3385], ["O", "2a", 0, 0.3977, 0.1583], ["O", "2b", 0.5, 0.0803, 0.2772], ["O", "2b", 0.5, 0.4512, 0.0986], ["O", "4c", 0.206, 0.4964, 0.3835], ["O", "4c", 0.2971, -0.0087, 0.0508]], "relaxed_in": "r²SCAN+U (U = 1.7 eV on Mn and 2.5 eV on Fe)", "starting_structure": "a calculated one from the Materials Project"}, "ground_state": {"method": "r²SCAN+U", "program": "dft", "energy_above_hull_meV_per_atom": 11, "magnetic_order": "antiferromagnetic"}, "notes_on_the_results": {"notes": ["The longitudinal e is largest in size along (x, y, z) = (0.00, 0.78, 0.63), at +0.34 C/m². Of that, −0.04 comes from the electrons with the atoms held, and +0.38 from the atoms' shifts, to which the vibration at 349 cm⁻¹ (80% O and 11% Fe, by kinetic energy) gives +0.27.", "A plate's most nearly longitudinal thickness vibration has a coupling k² of up to 1.2%, with the plate's normal along (x, y, z) = (0.00, 0.81, 0.58). Along it, the static permittivity with the cell held is 8.3, and the stiffness against stretching is 133 GPa. A shear thickness vibration's k² is up to 2.2%, with the normal along b. Its motion is along (x, y, z) = (0.00, 0.00, 1.00), with an e of 0.29 C/m² in size and a stiffness at zero field of 50.9 GPa. The static permittivity along that normal is 8.3.", "In a film that its substrate holds in the plane, the transverse coefficient e₃₁,f, which is the charge on its faces for a stretch in the plane, is up to 0.29 C/m² in size, with the film's normal along (x, y, z) = (0.83, 0.00, 0.56). With that normal, e₃₁,f is +0.29 C/m² for a stretch along (x, y, z) = (−0.56, 0.00, 0.83), against +0.17 for one across that. Of the +0.29, +0.10 comes from the electrons with the atoms held, and +0.19 from the atoms' shifts, to which the vibration at 896 cm⁻¹ (61% O and 39% P, by kinetic energy) gives +0.23. The harvesting figure e₃₁,f²/ε is up to 0.83 GPa, with the normal along (x, y, z) = (0.80, 0.00, 0.60), where the film's relative permittivity is 11.2.", "In size, the largest longitudinal d is 3.0 pC/N, along (x, y, z) = (0.00, 0.81, 0.59). The largest voltage coefficient g of a plate with electrodes on its faces, which is d over the free crystal's permittivity, both along its normal, is 39.5 mV m/N, along (x, y, z) = (0.00, 0.81, 0.59). The largest shear coefficient of any cut is 5.7 pC/N in size, with the field along b, and the shear in a plane that contains the field. The hydrostatic coefficient, which is the polarisation that an equal pressure on all sides gives, is 2.4 pC/N in size. For a field along the polar axis, in whichever sense gives the larger result, the least of the three principal strain coefficients is 0.3 pC/N. That is no further from zero than its error of 0.8 pC/N, so its sign isn't settled.", "For comparison, the crystal was relaxed again and calculated wholly in PBEsol, with a U of 3.5 eV on Fe and 3.9 eV on Mn. Its volume there is 1.1% larger. Its gap on the k-mesh is then 1.21 eV. That gives a largest longitudinal e of 0.33 C/m² and d of 3.3 pC/N. That relaxation, and any run in PBEsol with phonons or Berry phases, count in this record's times, but not in its values."]}, "run_times": {"this_property": ["r²SCAN+U finite-difference Γ-point phonons with their ground state (24 atoms, 80 k-points, spin-polarised): 29 min on 16 vCPUs (Intel Xeon).", "r²SCAN+U single point with Berry-phase polarisation, 52 runs (24 atoms, spin-polarised): from 44 s to 4.8 min (both of those: 224 k-points) on 16 vCPUs (Intel Xeon), summing to 73 min.", "HSE06 single point (24 atoms, 36 k-points, spin-polarised): 6.5 min on 16 vCPUs (Intel Xeon).", "HSE06 DFPT permittivity and Born charges with their ground state (24 atoms, 36 k-points, further k-points of its own for the field's response, spin-polarised): 21 min on 32 vCPUs (Intel Xeon).", "PBEsol+U single point, 4 runs (24 atoms, spin-polarised): from 15 s (16 k-points, light settings) to 33 s (36 k-points) on 4 vCPUs (Intel Xeon), summing to 93 s.", "PBEsol+U single point (24 atoms, 144 k-points, spin-polarised): 41 s on 16 vCPUs (Intel Xeon).", "PBEsol+U search for the lowest filling of the orbitals, 2 runs (24 atoms, 12 k-points, spin-polarised, light settings): 22 to 23 s each on 4 vCPUs (Intel Xeon).", "PBEsol+U relaxation (24 atoms, 36 k-points, spin-polarised, 6 steps): 28 s on 16 vCPUs (Intel Xeon).", "PBEsol+U single point with band energies, 2 runs (24 atoms, 144 k-points, spin-polarised): 67 s (bands at 94 k-points) and 1.8 min (bands at 32 k-points) on 16 vCPUs (Intel Xeon).", "PBEsol+U DFPT Γ-point phonons, permittivity and Born charges with their ground state (24 atoms, 80 k-points, further k-points of its own for the field's response, spin-polarised): 7.8 min on 16 vCPUs (Intel Xeon).", "PBEsol+U single point with Berry-phase polarisation, 7 runs (24 atoms, 168 k-points, spin-polarised): 28 to 55 s each on 16 vCPUs (Intel Xeon), summing to 4.5 min.", "Together these used 44 vCPU-hours."]}}